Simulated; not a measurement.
{"formula": "Ta2CoRh", "space_group": "P4/mmm", "property": "orbital make-up of the electronic states", "method": {"name": "r²SCAN, with Löwdin's projections of the states", "program": "our DFT code", "known_error": "In our tests on 61 crystals, our DFT code and VASP agreed within 0.05 eV on a centre and 1 point on a share nine times in ten, but another choice of orbitals often changes a share by 10 to 60% of itself, and typically moves a centre by 0.1 eV, or by 0.3 for an early metal's d and 0.7 for a metal's p."}, "notes": ["Our DFT code projects the states on free atoms' orbitals, made orthogonal by Löwdin's method, and our own script averages over energy, so counts and shares are approximate.", "A shell's centre is the mean energy of the middle 80% of its filled states, over all its element's atoms, and its marks are the means around their 10% and 90% points. Its count includes its share of the bonds, so a formally empty shell has one too.", "Energies are from the Fermi level, and states are counted down to −12 eV, or −17 for Ta 5d. A shell may have gaps between its marks, so its centre is a mean and needn't be a level. Weight in a distant band can pull a mark far out, and the centre too.", "Densities of states are of both spins, and are converged to about 5%, except beside narrow peaks and in dips. Those at the Fermi level are averaged over about 0.1 eV, so beside a steep edge they take in its tail.", "The rest of the states lies in shells that aren't named, such as most elements' outer s, or in no orbital, as between the atoms. Most metals' empty p shells aren't projected on, so their neighbours' counts and shares take in part of that weight.", "These states are calculated without spin–orbit coupling, which would split Ta 5d.", "The remaining notes are on the crystal's structure and ground state.", "r²SCAN puts the magnetic metals Cr, Fe and Co too low in energy beside many of their compounds, so one that has been made can seem unstable, most of all where that element is among its competing phases.", "r²SCAN can give a metal moments that are too large, or that the real one lacks, and can choose the wrong order."], "values": {"filled_shells": {"Ta 5d": {"electrons_per_atom": 4.0, "centre_eV": -2.71, "lower_mark_eV": -5.1, "upper_mark_eV": -0.5}, "Co 3d": {"electrons_per_atom": 7.7, "centre_eV": -2.72, "lower_mark_eV": -4.4, "upper_mark_eV": -1.2}, "Rh 4d": {"electrons_per_atom": 8.2, "centre_eV": -3.19, "lower_mark_eV": -5.0, "upper_mark_eV": -1.2}}, "states_at_the_fermi_level_per_eV_per_atom": 0.62, "mean_states_per_eV_per_atom_in_ranges_from_the_fermi_level": {"−1.5 to 0 eV": 0.82, "−0.3 to 0 eV": 0.67, "0 to 0.3 eV": 0.62, "0 to 1.5 eV": 0.77}, "shares_at_the_fermi_level_percent": {"Ta 5d": 63, "Rh 4d": 13, "Co 3d": 13, "the rest": 11}, "states_at_the_fermi_level_per_eV_per_atom_of_its_element": {"Ta 5d": 0.78, "Co 3d": 0.31, "Rh 4d": 0.33}}, "structure": {"cell": {"a": 2.893, "c": 7.175}, "sites": [["Ta", "2g", 0, 0, 0.2367], ["Co", "1c", 0.5, 0.5, 0], ["Rh", "1d", 0.5, 0.5, 0.5]], "relaxed_in": "r²SCAN", "starting_structure": "a calculated one from the Alexandria database"}, "ground_state": {"method": "r²SCAN", "program": "our DFT code", "energy_above_hull_meV_per_atom": 69, "magnetic_order": "antiferromagnetic"}, "notes_on_the_results": {"notes": ["Within 1.5 eV of the Fermi level the density of states, per eV and atom and averaged over about 0.1 eV, is highest (1.04) at −0.70 eV. Within 1.5 eV of the Fermi level it is lowest (0.61) at +0.05 eV."]}, "run_times": {"this_property": ["Our DFT code, r²SCAN single point with density of states (8 atoms, 405 k-points, 2,304-point k-mesh for the density of states, spin-polarised): 40 s on 16 vCPUs (Intel Xeon)."]}}